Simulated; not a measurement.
{"formula": "HoPdBi", "space_group": "F-43m", "property": "surface energy and work function", "of": {"face": "(1 0 0)", "termination": "half a plane of Pd, with HoBi at 1.66 Å beneath it as cut"}, "method": {"name": "r²SCAN on a slab", "program": "our DFT code", "known_error": "In our r²SCAN tests, work functions were 0.2 eV too low on average and up to 0.7 (37 faces of 16 crystals), and five elements' mean surface energies within 21% of measurement; compounds' are untested."}, "notes": ["The surface stress is rough: in our test on one face of a metal, it went from 0.8 to 1.9 N/m with the mesh and the thickness.", "The cut leaves half of one plane on each side, and a face that ends in a whole plane can have very different values.", "The cut breaks 9.0 Ho–Bi (3.33 Å), 9.0 Ho–Pd (2.88 Å) and 9.0 Pd–Bi (2.88 Å) bonds per nm², for the two new faces together.", "The slab is bare and stoichiometric. A learned potential (PET-OMat) chose its cut and starting positions, from which r²SCAN relaxed it. A reconstruction may have been missed, and no other thickness was tried.", "The values leave out spin–orbit coupling.", "The remaining notes are on the crystal's structure and ground state.", "Ho is calculated as trivalent, with its 4f electrons held in the core, so their moment and levels are left out. Its PAW file is pslibrary's, regenerated with an added f projector that was set by agreement with VASP.", "The ground state's values with spin–orbit coupling are our DFT code's without it, plus the changes that VASP finds in r²SCAN, since our DFT code can't add it with our PAW files that hold 4f electrons in the core."], "caution": "The crystal's structure or ground state is in some doubt; see the notes after the results.", "values": {"surface_energy_J_per_m2": 1.05, "work_function_eV": 3.56, "tensile_surface_stress_averaged_over_directions_N_per_m": 0.7, "outer_atoms_move_out_from_slab_middle_A": {"Pd": -0.42}}, "structure": {"cell": {"a": 6.65}, "sites": [["Ho", "4a", 0, 0, 0], ["Pd", "4c", 0.25, 0.25, 0.25], ["Bi", "4b", 0.5, 0.5, 0.5]], "relaxed_in": "r²SCAN", "starting_structure": "a calculated one from the Materials Project", "slab": {"atoms": 30, "thickness_A": 16.6, "surface_cell": {"a": 6.65, "b": 6.65, "gamma": 90.0}}}, "ground_state": {"method": "r²SCAN", "program": "our DFT code", "energy_above_hull_meV_per_atom": 0, "magnetic_order_without_4f_moments": "none"}, "notes_on_the_results": {"notes": ["Another cut of this face gives 1.11 J/m², as the mean of its two sides.", "The remaining notes are on the crystal's structure and ground state.", "The ground state's bands, in r²SCAN, touch or overlap only slightly, and that functional can close a real gap."]}, "run_times": {"this_property": ["The learned potential PET-OMat, first guess at the structure, which DFT may not use (3 atoms): 11 s on 4 vCPUs (AMD EPYC).", "The learned potential PET-OMat, screening and relaxations of candidate slabs, 3 runs (at most 112 atoms): from 24 s (1 face) to 98 s (8 faces) on 16 vCPUs (AMD EPYC), summing to 2.8 min.", "Our DFT code, r²SCAN relaxation in a fixed cell, 4 runs (cell with vacuum): from 11 s (12 atoms, 64 k-points, 4 steps) to 38 s (30 atoms, 36 k-points, 4 steps) on 16 vCPUs (AMD EPYC), summing to 1.7 min.", "Our DFT code, r²SCAN single point, 3 runs (cell with vacuum): from 26 s (15 atoms, 144 k-points) to 52 s (30 atoms, 81 k-points) on 16 vCPUs (AMD EPYC), summing to 1.9 min.", "Our DFT code, r²SCAN single point, 5 runs: from 1.8 min (3 atoms, 2,448 k-points) to 3.8 min (3 atoms, 3,024 k-points) on 4 vCPUs (Intel Xeon), summing to 13 min.", "Our DFT code, r²SCAN single point with band energies (21 atoms, 108 k-points, bands at 22 k-points, cell with vacuum): 51 s on 16 vCPUs (AMD EPYC).", "Together these used 2.8 vCPU-hours.", "These runs were for 4 cuts of its faces together."]}}